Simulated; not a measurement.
{"formula": "Bi2MnSnO6", "space_group": "R3", "property": "lattice thermal conductivity", "of": {"temperature_K": 600}, "method": {"name": "the phonons' Boltzmann equation with three-phonon, four-phonon and isotope scattering but none by spins, and wave-like tunnelling between branches, on forces from r²SCAN+U", "program": "The DFT code, phono3py 4.13 and FourPhonon 1.3, with our own scripts for the force constants", "known_error": "In our tests near 300 K, some in PBEsol, crystals that were too anharmonic for this method or had imaginary modes came out at 0.3 to 4 times the measured value."}, "notes": ["The crystal is taken as perfectly ordered, and any mixing of its elements on one kind of site, as in a solid solution, would usually lower the conductivity, and greatly if their masses differ widely.", "An element's sites are numbered in the order in which the structure lists them.", "Wavevectors q are in the reciprocal axes of the conventional cell.", "The vibrations are calculated without spin–orbit coupling, which can shift them with such heavy atoms.", "The remaining notes are on the crystal's structure and ground state.", "In our tests on oxides, the gap in r²SCAN with a U missed measured ones by 0.5 eV on average, and was about as often too wide as too narrow.", "With spin–orbit coupling a gap in r²SCAN+U is usually too narrow, so it needn't be nearer the real one than the gap without.", "r²SCAN+U can choose the wrong magnetic order, or give one to a crystal that really has none."], "caution": "Some of these results are doubtful; see the notes after them.", "structure": {"cell": {"a": 5.786, "c": 14.419}, "sites": [["Bi", "3a", 0, 0, 0], ["Bi", "3a", 0, 0, 0.4983], ["Mn", "3a", 0, 0, 0.2215], ["Sn", "3a", 0, 0, 0.7122], ["O", "9b", 0.095, 0.3506, 0.7767], ["O", "9b", 0.0969, 0.7238, 0.2787]], "relaxed_in": "r²SCAN+U (U = 1.7 eV on Mn)", "starting_structure": "a calculated one from the Alexandria database"}, "values": {"conductivity_W_per_m_K": null}, "ground_state": {"method": "r²SCAN+U", "program": "dft", "energy_above_hull_meV_per_atom": 38, "magnetic_order": "antiferromagnetic"}, "notes_on_the_results": {"notes": ["The conductivity isn't settled, since at 600 K the calculated widths of its phonons are on average 10.8% of their frequencies, and we trust this perturbation theory only up to 8%. The fitted force constants give no imaginary phonon.", "The solution itself came to 1.68 W/(m K), as a mean over directions. That and the figures below may be far off, and count as no values. In our tests, crystals that were too anharmonic mostly came out at 0.4 to 0.9 times their measured conductivities, but CuI at 4 times. The force constants were fitted to the forces in 70 randomly displaced supercells, with Born charges found by perturbation theory with PBEsol+U, on the crystal as relaxed in that, with a U of 3.9 eV on Mn.", "By direction, the solution came to 1.68 W/(m K) in the plane of a and b, and 1.69 along c.", "The forces are those of the antiferromagnetic state that was calculated, at 0 K. Its spins then have less symmetry than the crystal, so the fit averages the force constants over their domains, and misses the harmonic forces by 0.6%. Heat that the spins carry is left out, and so is their scattering of phonons. That scattering would lower the lattice's part, above all where the spins are disordered. In our test at 300 K, MnF₂, MnO and MnTe, and NiO and Fe₂O₃ with a U, came out at 0.7 to 1.4 times their measured conductivities, but Cr₂O₃ at 3.4 times.", "The heat capacity is 2.83 MJ/(m³ K). In displacements as large as classical thermal motion's, the cubic forces are 23% of the harmonic ones. The strongest bonds set that figure, which says little of a loosely held atom. Over all the modes, most of which carry little heat, the phonons' widths are on average 10.8% of their frequencies. Four-phonon collisions make 21% of the scattering of those that carry the heat.", "Half of the heat is carried by phonons below 40 cm⁻¹, and nine tenths below 152, in a spectrum that reaches 615. Half is carried by free paths of over 14 nm, in modes that hold 0.53% of the heat capacity. Half is carried by phonons that are faster than 2.1 km/s, and half by those that live longer than 5.2 ps. These medians follow whichever modes still carry the heat, so more scattering can raise them.", "By frequency, in steps of 25 cm⁻¹ from zero, the shares of the heat are 8, 59, 15, 5, 1, 2, 2, 1, 1 and 1%, with 5% above 250. By branch, counted from the lowest at each wavevector, the first 6 carry 21, 32, 29, 1, 2 and 4%, and the other 24 together 12%.", "These are the 8 modes with the largest shares of the heat on this mesh of 729 wavevectors, each with its number of equivalent wavevectors, its frequency, speed and lifetime, and their joint share: branch 3 at q = (1/9, 0, 0), ×6, 35 cm⁻¹, 4.5 km/s, 8.3 ps, 7.1%; branch 3 at q = (0, 0, 1/3), ×2, 31 cm⁻¹, 3.8 km/s, 29 ps, 7.0%; branch 2 at q = (0, 1/9, 1/3), ×6, 26 cm⁻¹, 2.3 km/s, 20 ps, 4.0%; branch 2 at q = (1/9, 0, 0), ×6, 18 cm⁻¹, 2.3 km/s, 18 ps, 4.0%; branch 2 at q = (1/9, 0, 1/3), ×6, 26 cm⁻¹, 2.3 km/s, 18 ps, 3.9%; branch 3 at q = (1/9, 0, 1/3), ×6, 47 cm⁻¹, 4.0 km/s, 5.3 ps, 3.3%; branch 1 at q = (0, 1/9, 1/3), ×6, 25 cm⁻¹, 2.4 km/s, 15 ps, 3.2%; branch 3 at q = (0, 1/9, 1/3), ×6, 46 cm⁻¹, 4.0 km/s, 4.9 ps, 3.1%. The modes nearest Γ also stand for the longer waves that the mesh misses, so their shares, and those of the lowest frequencies, depend on the mesh. The four-phonon rates are sampled at random, so the lifetime and share of a mode that is scattered mostly that way can be far off.", "It would be 17% higher without four-phonon scattering, the same with one isotope of each element, and the same by relaxation times, which treat every collision as resisting the flow. Tunnelling between modes gives 40% of it, or 0.67 W/(m K), which is left out of the shares of the heat above. Our own correction for the longest sound waves, which phono3py's mesh samples poorly, gives 10% of the conductivity. In grains of 100 nm, whose walls scatter every phonon, it is 1.49 W/(m K), or 89% as much. That includes 0.67 W/(m K) of tunnelling, which was calculated again with the walls' scattering added to the modes' widths. Of the heat in those grains, tunnelling aside, half is carried below 46 cm⁻¹ and nine tenths below 172, and the lowest three branches carry 77%. With tunnelling, the conductivity within such a grain is 1.52 W/(m K) along a, 1.52 along b and 1.43 along c. Tunnelling isn't calculated again for the mean values without four-phonon scattering and with one isotope of each element, but is held at 0.67 W/(m K).", "By the fitted force constants, the lowest optical mode at Γ is 78 cm⁻¹, moving the atoms mostly perpendicular to c, with 83% of its kinetic energy on Bi (51% on Bi2 and 32% on Bi1); and the lowest mode of the waves that double the cell, at q = (1/2, 0, 1/2), is 46 cm⁻¹, moving the atoms mostly perpendicular to c, with 68% of its kinetic energy on Bi (49% on Bi2 and 19% on Bi1), 14% on O and 13% on Sn. A mode can be low because its atoms are heavy, so these shares needn't show which atom is held most loosely.", "At 600 K its phonons are strongly damped. Heat then also shifts their frequencies, which is left out, and can change the value by a third or more.", "A separate calculation of its harmonic spectrum, by frozen waves, found no imaginary mode at its own wavevectors."]}, "run_times": {"this_property": ["Drawing of randomly displaced supercells: 3 s on 4 vCPUs (AMD EPYC).", "r²SCAN+U single point, 74 runs (spin-polarised): from 11 s (60 atoms, 6 k-points) to 67 s (100 atoms, 9 k-points) on 16 vCPUs, summing to 35 min.", "PBEsol+U single point (20 atoms, 36 k-points, spin-polarised): 22 s on 4 vCPUs (AMD EPYC).", "PBEsol+U single point (20 atoms, 150 k-points, spin-polarised): 24 s on 16 vCPUs (AMD EPYC).", "PBEsol+U relaxation (20 atoms, 36 k-points, spin-polarised, 6 steps): 18 s on 16 vCPUs (AMD EPYC).", "PBEsol+U single point with band energies, 2 runs (20 atoms, 150 k-points, spin-polarised): 29 s (bands at 36 k-points) and 57 s (bands at 132 k-points) on 16 vCPUs (AMD EPYC).", "PBEsol+U DFPT permittivity and Born charges with their ground state (20 atoms, 60 k-points, further k-points of its own for the field's response, spin-polarised): 66 s on 16 vCPUs (AMD EPYC).", "phono3py and FourPhonon, phonon Boltzmann transport with three-phonon scattering and randomly sampled four-phonon processes, after a fit of force constants to given forces (10 atoms, 729 three-phonon q-points): 3.1 min on 16 vCPUs (Intel Xeon).", "Together these used 11 vCPU-hours."]}}